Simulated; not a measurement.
{"formula": "Rb2Ca2(SO4)3", "space_group": "P2_13", "property": "spin–orbit splittings at the band edges", "method": {"name": "r²SCAN with spin–orbit coupling", "program": "dft", "known_error": "In our tests on 11 semiconductors with no atom heavier than tellurium, r²SCAN's split-off energies were typically 5% under the measured ones (in Carrier and Wei, arXiv:cond-mat/0403409), while its gaps are usually too narrow, and its spin splittings have had only one test against measurement (Sakano et al., arXiv:1205.3005)."}, "notes": ["The bands, and so the gap, were made self-consistent with spin–orbit coupling, with no atom moved.", "Coordinates of k are in the reciprocal axes of the conventional cell.", "The remaining notes are on the crystal's structure and ground state.", "The gap in r²SCAN is typically 20 to 30% too narrow, by our tests."], "values": {"r²SCAN_gap_without_the_coupling_eV": 6.22, "r²SCAN_gap_with_the_coupling_eV": 6.22, "valence_top_at": "near k = (0.17, 0, 0)", "conduction_bottom_at": "Γ", "valence_spin_splitting_meV": 4, "conduction_spin_splitting_meV": 0, "conduction_spin_splitting_coefficient_α_eV_Å": "under 0.05"}, "structure": {"cell": {"a": 10.609}, "sites": [["Rb", "4a", 0.0499, 0.0499, 0.0499], ["Rb", "4a", 0.8153, 0.8153, 0.8153], ["Ca", "4a", 0.3309, 0.3309, 0.3309], ["Ca", "4a", 0.5915, 0.5915, 0.5915], ["S", "12b", 0.0105, 0.2237, 0.3754], ["O", "12b", -0.0001, 0.0927, 0.3285], ["O", "12b", 0.0102, 0.0675, 0.7401], ["O", "12b", 0.0371, 0.8113, 0.2219], ["O", "12b", 0.0935, 0.8573, 0.7533]], "relaxed_in": "r²SCAN", "starting_structure": "a measured one from the Crystallography Open Database"}, "ground_state": {"method": "r²SCAN", "program": "dft", "energy_above_hull_meV_per_atom": 2, "magnetic_order": "none"}, "notes_on_the_results": {"notes": ["Without the coupling, neither edge is a threefold level that lies clear of the other bands, so no split-off energy is given.", "Spins at the valence edge: the band's two branches lie 3.8 meV apart. The edge lies 0.099 Å⁻¹ from Γ, where time reversal makes them meet, and 2.9 meV higher than the band there. At Γ the level is fourfold, or nearly, so no one linear coefficient describes it.", "Spins at the conduction edge: the band's two branches lie within 1 meV of each other. Near Γ they have no splitting that is linear in k, or one with a coefficient under 0.05 eV Å."]}, "run_times": {"this_property": ["r²SCAN+SOC single point with band energies (76 atoms, 3×3×3 k-mesh, with a search for the band edges over many further k-points): 7.8 min on 16 vCPUs (AMD EPYC)."]}}